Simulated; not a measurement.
{"formula": "Mn5Ga3", "space_group": "Cmmm", "property": "magnetocrystalline anisotropy and orbital moments", "method": {"name": "r²SCAN with spin–orbit coupling, in the projected form, by second variation, summed by tetrahedra, without the spins' canting", "program": "dft", "known_error": "On 20 ferromagnetic metals in our tests, given their measured structures and orders, it had the measured easy direction for 16 and the anisotropy constant within a factor of two for 10, but another order can reverse its sign. r²SCAN has no unique form for spins that can tilt. On 60 random magnets with small cells, in the DFT code but with smearing, older PAW data and coarser k-meshes, the spin–orbit part in its multicollinear form, which we trust less, differed from the projected form's by a median of 21%, and had the other sign for 6."}, "notes": ["The anisotropy is for 0 K, and includes the dipolar energy. We haven't tested the orbital moments against measurements.", "The remaining notes are on the crystal's structure and ground state.", "A non-collinear magnetic order, of which none was calculated, may be lower.", "r²SCAN can give a metal moments that are too large, or that the real one lacks, and can choose the wrong order.", "r²SCAN's large moments on Mn made several metals' volumes over 5% too large in our tests."], "caution": "The crystal's structure or ground state is in some doubt; see the notes after the results.", "values": {"anisotropy_constant_MJ_per_m3": 0.15, "anisotropy_energy_meV_per_magnetic_atom": 0.022, "easy_axis": "c", "hard_axis": "a", "direction_is_clear_of_the_k_point_error": true, "orbital_moments_μB": {"spins along c": {"Mn1": 0.008, "Mn2": 0.009, "Mn3": 0.009}, "spins along b": {"Mn1": 0.008, "Mn2": 0.009, "Mn3": 0.009}}}, "structure": {"cell": {"a": 7.321, "b": 7.878, "c": 3.927}, "sites": [["Mn", "2a", 0, 0, 0], ["Mn", "4e", 0.25, 0.25, 0], ["Mn", "4h", 0.2567, 0, 0.5], ["Ga", "2b", 0.5, 0, 0], ["Ga", "4j", 0, 0.2375, 0.5]], "relaxed_in": "r²SCAN", "starting_structure": "a calculated one from the Alexandria database"}, "ground_state": {"method": "r²SCAN", "program": "dft", "energy_above_hull_meV_per_atom": 25, "magnetic_order": "antiferromagnetic"}, "notes_on_the_results": {"notes": ["In the calculated order, spins are opposed in half of the Mn1–Mn2 pairs at 2.69 Å and in half of the Mn1–Mn3 pairs at 2.72 Å. An element's sites are numbered as they come in the structure. The real crystal's pattern can be another.", "Spin–orbit coupling is added to the collinear state by second variation. In r²SCAN the spin moments within atomic spheres are Mn1 ±3.55, Mn2 ±3.44, Mn3 ±3.47, Ga2 ±0.04 μB.", "The easiest direction is c. Spins along b cost 0.0219 meV per magnetic atom more, and along a, the hardest, 0.0962. The barrier between the first two is K = 0.155 MJ/m³, to within about 0.011 from the k-points and how they are summed.", "In meV per magnetic atom, the energy along b less that along c is made of +0.0120 from spin–orbit coupling in second variation with smearing, +0.0016 from removing the smearing and +0.0083 from the dipolar fields between the atoms (without a sample's shape). Half the change in each element's spin–orbit energy is Mn +0.0055, Ga +0.0066. That splits what two elements cause together equally between them, and would add up to the first part if second order were exact.", "Orbital moments are means over a site's atoms, projected on orthogonalised (Löwdin) atomic orbitals, in second variation, and positive where parallel to the atom's spin.", "The dipolar part is summed over the spin density of the run without spin–orbit coupling. It leaves out each atom's field on itself, taking an atom to be all the points that lie nearest to it. With touching spheres as the atoms, it would be +0.0082 meV per magnetic atom, in place of +0.0083.", "In its projected form, r²SCAN sees the spin density only along the direction that is being tested, so a tilt of the spins away from that direction has no exchange field. Symmetry lets the spins cant when they lie along some of these directions. The projected form leaves out the energy of that canting, which can exceed the whole anisotropy, and reverse its sign.", "The finest k-mesh has 2,000 points. The directions' energies are summed on it by tetrahedra, which have no smearing but converge more slowly with the k-mesh. The density, the spin and orbital moments and the elements' shares have a Gaussian smearing of 0.1 eV. The PAW data and the cutoff, of 528 eV, are the defaults of the DFT code.", "The remaining notes are on the crystal's structure and ground state.", "In its magnetic order, a distortion shifts atoms by up to 0.09 Å, which is averaged out in the structure that is given."]}, "run_times": {"this_property": ["r²SCAN single point (16 atoms, 250 k-points, spin-polarised): 33 s on 8 vCPUs (Intel Xeon).", "NumPy and SciPy, dipolar sum over the spin density: 4 s on 8 vCPUs (Intel Xeon).", "r²SCAN single point with force-theorem magnetic anisotropy, continued from the converged state (16 atoms, 250 k-points, 2,000-point k-mesh for the non-self-consistent bands, spin-polarised): 12 min on 8 vCPUs (Intel Xeon).", "Together these used 1.7 vCPU-hours."]}}